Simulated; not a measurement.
{"formula": "CuNiSbS3", "space_group": "P2_12_12_1", "property": "point defect", "of": {"defect": "N on S's site", "site": ["S", "4a", 0.2146, 0.1253, 0.9094]}, "method": {"name": "DD-RSH-CAM supercell at one k-point, with the atoms held where r²SCAN left them after a search in PBEsol, and corrected for its size", "program": "VASP 6.6.1, with our DFT code for the band gap and the permittivities, and pydefect 0.10.1 for the correction", "known_error": "Four deep acceptors' levels were 0.4 to 1.2 eV deeper than measured."}, "notes": ["Charges from +1 to −1 were calculated, in a supercell of 96 atoms whose images lie 12.3 Å apart. There, at one mean-value k-point, away from Γ, VASP relaxed twelve defect structures with PBEsol, and then, with r²SCAN, the best at each charge that the defect held. A relaxation stops, often at its first step in the second functional, once it is predicted to gain under 4 meV more in the first or 8 meV in the second, and that gain is counted. One that runs out of steps may have up to 50 meV left. The size correction (after Kumagai and Oba) uses a static permittivity of 22 to 29 by axis, from our DFT code's perturbation theory with r²SCAN. That functional gives this crystal a direct gap of only 0.50 eV, so the permittivity is a rough one, from a coarse k-mesh that avoids the points of high symmetry. Of three sites it is on the one that is lowest at a charge of −1, by 0.08 and 0.09 eV in PBEsol. Its other charges were started only there, and on another site its levels may differ.", "This method can miss carriers that trap themselves on low-spin Co in its oxides, so it may miss one on Ni here, and a shallow level may in truth be deep.", "Only the nearest neighbours are listed, so longer bonds may be left out.", "A shallow level's depth isn't the hybrid's own, since the model takes its mass and permittivity from the study in r²SCAN.", "The remaining notes are on the crystal's structure and ground state.", "r²SCAN puts Cu's and Ag's filled d levels too high, so such a compound's gap is typically 0.6 to 1.1 eV too narrow, and can close."], "caution": "Some of these results are doubtful; see the notes after them.", "structure": {"cell": {"a": 4.907, "b": 7.44, "c": 12.326}, "sites": [["Cu", "4a", 0.0201, 0.1209, 0.4366], ["Ni", "4a", 0.0081, 0.6291, 0.7488], ["Sb", "4a", 0.0458, 0.1275, 0.1331], ["S", "4a", 0.2146, 0.1253, 0.9094], ["S", "4a", 0.223, 0.6296, 0.9075], ["S", "4a", 0.2191, 0.3768, 0.7045]], "relaxed_in": "r²SCAN", "starting_structure": "a calculated one from the Materials Project"}, "values": {"host_band_gap_eV": 1.77, "stable_charges": [0, -1], "transition_levels": [{"charges": "0/-1", "above_valence_band_eV": 0.02, "below_conduction_band_eV": 1.75, "kind": "shallow acceptor"}]}, "ground_state": {"method": "r²SCAN", "program": "our DFT code", "energy_above_hull_meV_per_atom": 0, "magnetic_order": "none"}, "notes_on_the_results": {"notes": ["Those differ slightly, which adds to the error of any difference between the runs, and can by itself fail a check.", "VASP then ran DD-RSH-CAM on two of the defect's structures and on the perfect cell, with the atoms held. Those are the states that were stable in r²SCAN or might become so, and the hybrid hasn't tested any other charge. The valence-band top is the perfect cell's highest level, moved by r²SCAN's step from its k-point to the true top, and the gap of 1.8 eV is DD-RSH-CAM's by our DFT code. These values leave out spin–orbit coupling, which narrows the ground state's gap by 0.02 eV. DD-RSH-CAM's share of exact exchange falls from 100% at short range to 5% at long range, which is the inverse of the crystal's electronic permittivity, and is half way between at 0.4 Å. Where a band edge is made of d levels whose shell isn't full, DD-RSH-CAM's gap can be far too wide: by 1 to 3 eV in the monoxides from MnO to NiO (Liu et al., 2020, J. Phys.: Condens. Matter 32, 015502). In our tests it is 0.7 eV too wide in TiO₂, whose shell is empty, and in LiCoO₂, whose cobalt has no moment, it is 6.5 eV where HSE06 gives 4.2. In our tests DD-RSH-CAM gives Cu₂O its measured gap, but makes those of CuCl, CuBr and CuI 0.5 to 0.8 eV too wide.", "As the Fermi level rises through the gap, the defect's charge goes from 0 to −1. (0/−1) is shallow: no deeper state of its hole was found, and a hydrogen-like model with a calculated band mass of 0.91 free-electron masses binds it by roughly 0.02 eV. No positive state was found to be stable in the gap (though the crossing (+1/−1) lies only 0.09 eV inside the valence band).", "Counting from the valence-band top, the study from r²SCAN's energies, in HSE06's gap of 1.4 eV, has (+1/−1) at 0.16 eV. That puts (+1/−1) 1.27 eV below HSE06's conduction-band bottom.", "At a charge of −1, it has 1 Ni at 2.03 Å, 1 Cu at 2.05 Å and 2 Sb at 2.11 to 2.21 Å, where S had 1 Ni at 2.24 Å, 1 Cu at 2.27 Å and 1 Sb at 2.51 Å.", "At a charge of +1, DD-RSH-CAM leaves a force of 1.0 eV/Å, net of any in the perfect cell, on an atom of a localised state that misses being stable by 0.21 eV, so that state might gain up to some tenths of an eV by relaxing."]}, "run_times": {"this_property": ["Our DFT code, r²SCAN DFPT permittivity and Born charges with their ground state (24 atoms, 108 k-points, further k-points of its own for the field's response): 4.8 min on 16 vCPUs (AMD EPYC).", "Our DFT code, RPA@r²SCAN dielectric matrix at one q-point with its ground state (24 atoms, 2 k-points, 1,877 empty bands, 150 eV screening cutoff): 87 s on 16 vCPUs (AMD EPYC).", "Our DFT code, DD-RSH-CAM single point (24 atoms, 54 k-points): 5.5 min on 32 vCPUs (AMD EPYC).", "Our DFT code, DD-RSH-CAM's screened stand-in single point with band energies (24 atoms, 54 k-points, bands at 5 k-points): 9.6 min on 32 vCPUs (AMD EPYC).", "Our DFT code, r²SCAN single point (24 atoms, 24 k-points): 29 s on 4 vCPUs (AMD EPYC).", "Our DFT code, HSE06 single point with band energies (24 atoms, 54 k-points, bands at 5 k-points): 7.3 min on 32 vCPUs (AMD EPYC).", "Our DFT code, r²SCAN single point with band energies (24 atoms, 48 k-points, bands at 4 k-points): 46 s on 4 vCPUs (AMD EPYC).", "Our DFT code, r²SCAN DFPT permittivity and Born charges with their ground state (24 atoms, 30 k-points): 20 min on 16 vCPUs (AMD EPYC).", "Our DFT code, r²SCAN DFPT Γ-point phonons with their ground state (24 atoms, 30 k-points): 3.2 h on 16 vCPUs (AMD EPYC).", "pydefect, finite-size charge corrections, 13 runs: 2 to 4 s each on 4 vCPUs (AMD EPYC), summing to 40 s.", "Its runs, timed or not, include those on the perfect crystal, and the semilocal search for the defect's structures."]}}